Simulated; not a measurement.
{"formula": "La2Ni3PdGa4", "space_group": "P-4m2", "property": "optical response and colour of a metal", "method": {"name": "r²SCAN", "program": "dft", "known_error": "In our tests on 21 metals, its reflectance near 633 nm missed the measured one by 4 percentage points in the median, but by 19 to 28 in copper, TiN and AuAl₂, and in an earlier test by 38 in VN."}, "notes": ["The spectrum is that of independent particles, without local fields or spin–orbit coupling. The free electrons' damping isn't calculated, but taken as 0.1 eV. The transitions between bands are smeared by 0.1 eV, and their lifetimes, which would smooth peaks and dips, are left out.", "A reflectance is a flat surface's at normal incidence, and the colour is that of its mirror reflection in daylight. They and ε are means over polarisations. The film is free-standing and has that mean ε, and the sunlight is AM1.5G. The sphere is far smaller than the wavelength, and a value for a range is a mean over photon energy.", "r²SCAN misplaces the f levels of La, so the transitions from or to them are unreliable.", "The lowest plasmon is taken as the first energy at which ε₁ rises through zero with an ε₂ under 2, or under 5 if that zero is sharp. The strongest peak of energy loss can lie far higher. Over 8 eV ε₁ often grazes zero, so the plasmon can be many eV wide, and another zero could have counted. Its energy hasn't been tested against measurement."], "structure": {"cell": {"a": 4.27, "c": 9.803}, "sites": [["La", "2g", 0, 0.5, 0.2528], ["Ni", "1a", 0, 0, 0], ["Ni", "2g", 0, 0.5, 0.6249], ["Pd", "1b", 0.5, 0.5, 0], ["Ga", "1c", 0.5, 0.5, 0.5], ["Ga", "1d", 0, 0, 0.5], ["Ga", "2g", 0, 0.5, 0.8699]], "relaxed_in": "r²SCAN", "starting_structure": "a calculated one from the Alexandria database"}, "values": {"unscreened_plasma_energy_of_free_electrons_eV": 4.09, "least_unscreened_plasma_energy_over_polarisations_eV": 2.77, "polarisation_of_plasmon_and_onset": "across c", "lowest_plasmon_eV": 13.1, "interband_onset_eV": null, "reflectance_percent": {"450 nm": 49, "550 nm": 55, "633 nm": 60, "650 nm": 60}, "permittivity_at_633_nm": {"ε1": -6.4, "ε2": 17}, "interband_ε2": {"0.5 eV": 93, "0.75 eV": 55, "1 eV": 35, "1.25 eV": 22, "1.5 eV": 17, "2 eV": 16, "3 eV": 11, "5 eV": 6.8}, "plasmonic_quality_−ε1/ε2_at_633_nm": 0.39, "colour_CIELAB": {"L*": 79, "a*": 2, "b*": 6, "C*": 6}, "sunlight_absorbed_by_an_opaque_piece_percent": 37, "daylight_through_a_10_nm_film_percent": 31, "width_of_hyperbolic_range_eV": 0.0, "absorption_of_a_small_sphere_in_water_um2_per_um3": {"400 to 700 nm": 21, "700 to 1350 nm": 5.8}, "mean_interband_ε2_from_800_to_2500_nm": 39}, "ground_state": {"method": "r²SCAN", "program": "dft", "energy_above_hull_meV_per_atom": 20, "magnetic_order": "none"}, "notes_on_the_results": {"notes": ["The free electrons' plasma energy is 4.09 eV (4.6 across c and 2.8 along c). The plasmon is given for light polarised across c, where the crystal conducts best. That polarisation's ε₁ first rises through zero at 3.66 eV, but with an ε₂ of 6.6 that is too damped to count as a plasmon. The lowest zero that is sharp, or has little loss, is the plasmon at 13.10 eV.", "Up to 8 eV, the mean ε₂ of the transitions between bands has local peaks of 8.6 at 4.4 eV and 6.5 at 6.2 eV. For light polarised across c, the ε₂ of the transitions between bands is already over 1 at 0.3 eV, the lowest energy that is looked at, so no onset is given. A clear window, in which it stays under 1 just above the plasmon, is looked for only where the plasmon lies under 5 eV.", "At 633 nm, depending on the polarisation, it reflects 60% across c and 58% along c, a contrast of 3 points by the unrounded values.", "Between 0.5 and 5 eV, a small sphere of it in water absorbs with its most prominent peak at 3.56 eV, where its cross-section for each volume is 52 μm² per μm³ and ε is −2.4 + 7.2i for the polarisation that absorbs most. By 5 eV that cross-section has risen further, to 75. The sphere's plasmon needs ε₁ near −3.5 and a small ε₂.", "From 5.93 eV to 6.35 eV, ε₁ is negative for one polarisation and positive for another, and that is the widest of several such stretches. But to count as hyperbolic it has to be larger in size than ε₂ in both, and no such range is 0.05 eV wide. Within that stretch it comes nearest at 6.07 eV, where ε is 0.78 + 6.2i across c and −0.84 + 6.9i along c."]}, "run_times": {"this_property": ["r²SCAN single point with independent-particle optics (10 atoms, 300 k-points, 75-point k-mesh for the optics, 175 bands, k·p interpolation between the k-points): 79 s on 4 vCPUs (AMD EPYC)."]}}